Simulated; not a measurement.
{"formula": "In2SnO5", "space_group": "Cmcm", "property": "point defect", "of": {"defect": "N on O's site", "site": ["O", "4c", 0, 0.7451, 0.25]}, "method": {"name": "r²SCAN supercell at one k-point, searched from several starting structures in PBEsol, corrected for its size, and set against HSE06's band edges", "program": "VASP 6.6.1, with our DFT code for the band edges and the permittivity, and pydefect 0.10.1 for the correction", "known_error": "Twenty-four acceptors' levels were 0.26 eV from measured ones on average, and mostly too deep; formation energies were 0.5 eV off for Schottky and Frenkel pairs, nearly all in halides, and a like calculation of neutral oxygen vacancies was 0.8 eV off."}, "notes": ["Charges from +1 to −1 were calculated, in a supercell of 80 atoms whose images lie 10.5 Å apart. There, at one mean-value k-point, away from Γ, VASP relaxed twelve defect structures with PBEsol, and then, with r²SCAN, the best at each charge that the defect held. A relaxation stops, often at its first step in the second functional, once it is predicted to gain under 4 meV more in the first or 8 meV in the second, and that gain is counted. One that runs out of steps may have up to 50 meV left. The size correction (after Kumagai and Oba) uses a static permittivity of 8.4 to 12.8 by axis. Of three sites it is on the one that is lowest at a charge of −1, by 0.20 and 0.83 eV in PBEsol. Its other charges were started only there, and on another site its levels may differ.", "Each charge's spin was chosen at a k-point that splits degenerate levels, and in PBEsol unless another came close there, so a higher one may be the true one. Only the nearest neighbours are listed, so longer bonds may be left out. HSE06 often makes so wide a gap too narrow, by a few tenths of an eV or, in the widest, by over 2 eV, so levels may lie further from one edge or both than is given, and one just inside the true gap may be missed. The edges' error also passes into the formation energies of charged states, and of those with a shallow or localised carrier.", "The remaining notes are on the crystal's structure and ground state.", "The gap of an oxide of Zn, Cd, In or tetravalent Sn in r²SCAN is often half the real one."], "caution": "Some of these results are doubtful; see the notes after them.", "structure": {"cell": {"a": 4.019, "b": 10.726, "c": 10.5}, "sites": [["Sn", "4c", 0, 0.182, 0.25], ["In", "8f", 0, 0.1379, 0.5668], ["O", "4c", 0, 0.7451, 0.25], ["O", "8f", 0, 0.0503, 0.1158], ["O", "8f", 0, 0.2995, 0.0866]], "relaxed_in": "r²SCAN", "starting_structure": "a guess, made by putting other elements into a known structure and scaling its cell"}, "values": {"host_band_gap_eV": 2.92, "stable_charges": [1, 0, -1], "transition_levels": [{"charges": "+1/0", "above_valence_band_eV": 0.99, "below_conduction_band_eV": 1.93}, {"charges": "0/-1", "above_valence_band_eV": 1.66, "below_conduction_band_eV": 1.26}], "formation_energy_with_fermi_level_at_valence_band_top_eV": {"+1": 2.14, "0": 3.13, "-1": 4.79}, "formation_energy_with_fermi_level_in_mid_gap_eV": 3.13, "growth_for_these_energies": {"favours_the_defect": "most", "chemical_potentials_from_elements_at_0_K_eV": {"N": -1.03, "O": -2.8}, "in_equilibrium_with": ["the phases into which the crystal would decompose, in its place", "N₂ gas at 1000 K and 1 bar", "elemental Sn", "solid SnO₂ from the Materials Project"]}, "unpaired_electrons": {"+1": 2, "0": 1, "-1": 0}, "capture_of_a_carrier": {"charge_before": -1, "captures": "hole", "zero_phonon_line_eV": 1.66, "relaxation_energy_eV": 0.64, "mean_phonon_energy_meV": 47, "huang_rhys_factor": 13.6, "classical_barrier_to_nonradiative_capture_eV": 0.4, "emission_peak_if_radiative_eV": 1.02, "emission_width_at_300_K_eV": 0.48}}, "ground_state": {"method": "r²SCAN", "program": "our DFT code", "energy_above_hull_meV_per_atom": 58, "magnetic_order": "none"}, "notes_on_the_results": {"notes": ["Aligned by the mean electrostatic potential, HSE06's valence-band top lies 0.70 eV below r²SCAN's, and its conduction-band bottom 0.23 eV above r²SCAN's, whose gap is 2.00 eV with the supercell's settings. These values leave out spin–orbit coupling, which hardly changes the ground state's gap. Unless it is said below, a deep level stays put while those edges move, so its depth changes by that edge's shift.", "At a charge of −1, it has 2 Sn at 2.09 Å and 2 In at 2.21 Å, where O had 2 Sn at 2.12 Å and 2 In at 2.30 Å. At a charge of 0, with one unpaired electron and 58% of the atoms' spin on one N, it has 2 Sn at 2.14 Å and 2 In at 2.33 Å, where O had 2 Sn at 2.12 Å and 2 In at 2.30 Å. At a charge of +1, with two unpaired electrons and 72% of the atoms' spin on one N, it has 2 Sn at 2.18 Å and 2 In at 2.68 Å, where O had 2 Sn at 2.12 Å and 2 In at 2.30 Å, and lies 0.5 Å off the site.", "These energies put the crystal 58 meV per atom above its competing phases of other formulas, so it is taken as level with them, which narrows the chemical potentials' range or fixes them.", "At a charge of −1 the defect can capture a hole from the valence-band top, which frees 1.66 eV. The atoms then move, by 2.1 amu^½ Å in mass-weighted distance, and give 0.64 eV to phonons, so the emission peaks at 1.02 eV. Of that relaxation, 0.26 eV is the correction for the cell's size, mostly for the ions' polarisation beyond it. The motion and its forces are only those within the cell. By the forces that set off that motion, the phonons' mean energy is 47 meV, and so the Huang–Rhys factor is 14. That makes the band 0.41 eV wide at half its height in the cold, and 0.48 eV at 300 K. The two states' parabolas cross 0.40 eV up, which is the classical barrier to capture without light. Any error in HSE06's gap passes into these energies. Stiff modes rule the phonons' mean energy, so the Huang–Rhys factor is a lower bound. The hole is taken from its band's edge, though by this method it first traps itself in this crystal, by 0.49 eV, which would lower the zero-phonon line by as much. In our tests in GaN, this method's emission peaks were 0.15 to 0.9 eV too low.", "N₂ and O₂ are taken as no richer than at 1000 K and 1 bar, and all else is at 0 K. No growth is in equilibrium with so unstable a crystal. Its own atoms' chemical potentials are on average 0.06 eV higher than those that are used, and one element's may be many times that, which would shift the formation energies, but not the levels."]}, "run_times": {"this_property": ["Our DFT code, r²SCAN single point (16 atoms, 48 k-points): 8 s on 4 vCPUs (AMD EPYC).", "Our DFT code, HSE06 single point with band energies (16 atoms, 81 k-points, bands at 3 k-points): 2.0 min on 16 vCPUs (AMD EPYC).", "Our DFT code, r²SCAN single point with band energies (16 atoms, 96 k-points, bands at 4 k-points): 9 s on 4 vCPUs (AMD EPYC).", "Our DFT code, r²SCAN DFPT Γ-point phonons, permittivity and Born charges with their ground state (16 atoms, 80 k-points, further k-points of its own for the field's response): 72 s on 16 vCPUs (AMD EPYC).", "pydefect, finite-size charge corrections, 12 runs: 2 to 3 s each on 4 vCPUs (AMD EPYC), summing to 31 s.", "Its runs, timed or not, include those on the perfect crystal, and any on an element, but not those behind its hull of competing phases."]}}